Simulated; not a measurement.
{"formula": "NbSe2Br2", "space_group": "C2/m", "property": "quasiparticle band gap", "method": {"name": "G₀W₀ from r²SCAN, without phonons or spin–orbit coupling, but for the values that name the coupling", "program": "dft", "known_error": "In our tests on nine chalcogenides, nitrides and silicides of early transition metals, G₀W₀ from r²SCAN missed the measured gap by 0.15 eV on average, and was usually too wide."}, "notes": ["For the gap with spin–orbit coupling, each band edge is moved as the coupling moves it in r²SCAN.", "Excitons absorb light below this gap: by some tens of meV in a covalent semiconductor, by up to several tenths of an eV in an oxide, and by 1 to 4 eV where molecular ions or separate groups, such as NO₂⁻ or VO₄³⁻, hold them.", "The DFT code gives the quasiparticle levels, and our own scripts extrapolate them in plane waves and k-points and interpolate them onto a denser mesh of k-points.", "Coordinates of k are in the reciprocal axes of the conventional cell."], "structure": {"cell": {"a": 6.666, "b": 11.697, "c": 7.106, "beta": 111.7}, "sites": [["Nb", "4g", 0, 0.1256, 0], ["Se", "4i", 0.1447, 0, 0.3309], ["Se", "4i", 0.3488, 0, 0.1341], ["Br", "8j", 0.2216, 0.2083, 0.7681]], "relaxed_in": "r²SCAN+rVV10", "starting_structure": "a measured one from the Crystallography Open Database"}, "values": {"band_gap_eV": 2.02, "gap_type": "indirect, but nearly direct", "valence_top_at": "zone-boundary point k = (0, 1, 0.5)", "conduction_bottom_at": "near k = (0.12, 0.97, 0.3)", "least_direct_gap_eV": 2.06, "least_direct_gap_at": "zone-boundary point k = (0, 1, 0.5)", "numerical_error_eV": 0.07, "quasiparticle_weight_at_valence_top": 0.75, "quasiparticle_weight_at_conduction_bottom": 0.77, "gap_between_the_same_states_in_r²SCAN_eV": 1.09, "gap_between_the_same_states_with_bare_exchange_eV": 6.8, "band_gap_with_spin_orbit_eV": 2.02, "least_direct_gap_with_spin_orbit_eV": 2.05}, "ground_state": {"method": "r²SCAN+rVV10", "program": "dft", "energy_above_hull_meV_per_atom": 0, "band_gap_eV": 1.06, "magnetic_order": "none"}, "notes_on_the_results": {"notes": ["G₀W₀ starts from r²SCAN without rVV10, whose gap on this structure is 1.07 eV.", "At their nearest, the two edges' k-points lie 0.18 Å⁻¹ apart.", "Other k-points, in another valley or along a flat band, lie so near an edge in energy that whether the gap is direct is too close to tell. Taken at face value, the conduction band is 0.01 eV higher at a point near k = (0.24, 0.45, 0.31) than at a point near k = (0.12, 0.97, 0.3).", "On 48 k-points, with the screening and the empty bands cut off at 100 eV, G₀W₀'s gap is an unconverged 1.89 eV. Extrapolating the mesh, from 24 and 48 points, changes that by +0.01 eV. Extrapolating the basis, by runs with harder PAW files and cutoffs of up to 260 eV on a coarser mesh, and by a remainder that is fitted to higher cutoffs in small cells, changes it by +0.12 eV. An edge lies between the mesh's points, where the correction is interpolated. The numerical error is about ±0.07 eV, mostly from the basis.", "Spin–orbit coupling changes r²SCAN's gap by under 0.02 eV."]}, "run_times": {"this_property": ["G₀W₀@r²SCAN quasiparticle energies with their ground state, 3 runs (10 atoms): from 17 s (24 k-points, 643 bands, 100 eV screening cutoff) to 36 s (48 k-points, 643 bands, 100 eV screening cutoff) on 16 vCPUs (AMD EPYC), summing to 81 s.", "G₀W₀@r²SCAN quasiparticle energies with their ground state, 3 runs (10 atoms, 3 k-points): from 11 s (643 bands, 100 eV screening cutoff) to 24 s (1,318 bands, 165 eV screening cutoff) on 4 vCPUs (AMD EPYC), summing to 49 s.", "r²SCAN+rVV10 single point with band energies, 2 runs (10 atoms, 36 k-points): 8 s (bands at 5 k-points) and 11 s (bands at 22 k-points) on 4 vCPUs (AMD EPYC).", "r²SCAN single point, 2 runs (10 atoms): 6 s (36 k-points) and 20 s (180 k-points) on 4 vCPUs (AMD EPYC).", "r²SCAN single point with band energies (10 atoms, 36 k-points, bands at 99 k-points): 8 s on 16 vCPUs (AMD EPYC).", "r²SCAN single point with band energies, 2 runs (10 atoms, 36 k-points): 18 s (bands at 58 k-points) and 18 s (bands at 60 k-points) on 4 vCPUs (AMD EPYC).", "r²SCAN+SOC single point with band energies (10 atoms, 36 k-points, with a search for the band edges over many further k-points): 14 s on 16 vCPUs (AMD EPYC).", "r²SCAN single point with band energies (10 atoms, 36 k-points, bands at 5 k-points): 7 s on 4 vCPUs (AMD EPYC).", "Together these used 37 vCPU-minutes."]}}